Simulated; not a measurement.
{"formula": "V4Ge2CN", "space_group": "P-3m1", "property": "magnetic ground state among collinear orders", "method": {"name": "r²SCAN", "program": "dft", "known_error": "On metals of V to Ni other than oxides and halides in our tests, it told rightly whether a magnet has a net moment or is an antiferromagnet in 82 of 96, made strong magnets' net moments 14% too large on average, and gave moments to 13 of 22 that have no magnetic order. Its competing phases and elements may have used any of our builds. Put on one zero, their energies agreed within 0.13 meV per atom in nine of ten, but about one magnetic run in fifty ended in another state."}, "notes": ["The moments are spins alone, and a site's is that within a sphere whose radius is about 0.4 of its atom's shortest bond.", "A label such as V1 counts that element's sites, in the structure's order.", "Plain r²SCAN's moments in the antiferromagnetic metals that we tested were about right where the measured ones are large, but 1 to 2 μB too high where those are about 2 μB or less. Plain r²SCAN also gives moments, small or large, to many metals that have no magnetic order."], "caution": "Some of these results are doubtful; see the notes after them.", "values": {"magnetic_order": "antiferromagnetic", "kind_of_order_is_decided_in_this_method": true, "net_moment_μB_per_formula_unit": 0.0, "site_moments_μB": {"V1": [0.2, -0.2], "V2": [0.86, -0.86]}, "list_of_orders": [{"order": "the ground state's order (spins opposed in all of the V2–V2 pairs at 2.68 Å and all at 4.02 Å)", "energy_meV_per_magnetic_atom": -5.5}, {"order": "no moments", "energy_meV_per_magnetic_atom": 0}]}, "structure": {"cell": {"a": 2.999, "c": 12.129}, "sites": [["V", "2d", "1/3", "2/3", 0.0875], ["V", "2d", "1/3", "2/3", 0.4147], ["Ge", "2d", "1/3", "2/3", 0.7499], ["C", "1a", 0, 0, 0], ["N", "1b", 0, 0, 0.5]], "relaxed_in": "r²SCAN", "starting_structure": "a calculated one, made by putting other elements into a structure from the Materials Project or the Crystallography Open Database and relaxing it with the learned potential PET-OMat"}, "ground_state": {"method": "r²SCAN", "program": "dft", "energy_above_hull_meV_per_atom": 37}, "notes_on_the_results": {"notes": ["By their coarse meshes of k-points, the list's energies can be several meV off.", "Spins are opposed in all of the V2–V2 pairs at 2.70 Å and in none at 3.00 Å. The spins form alternating (001) layers, 2.1 to 10.1 Å apart. The pairs that N bridges at over 140° are V–N–V at 4.03 Å (180°), all opposed. DFT often gives a metal weak moments that the real one lacks, so this one's may not be real.", "This is the lowest state found from 11 collinear starts. The list's distances and energies, per magnetic atom, are from rougher runs with fewer k-points, on the structure relaxed from parallel spins. With the two compared states relaxed and with the full k-points, this state lies 13.0 meV per magnetic atom below the state without moments. The atoms that count as magnetic here are half of the V."]}}